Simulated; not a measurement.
{"series": "Capture at the (+2/+1) level of Sc_Ga in wurtzite GaN, alone and with a neighbouring defect", "what_changes": "the neighbour", "about": "These values are gathered from the members' own records, and the series may have further members that aren't given here. A pair of members is compared in the methods that have both. The methods disagree on it if two put it in opposite orders, each by more than any stated margin, and it's otherwise too close to tell if one is within that margin. Signs are counted likewise. A percentage is null where the mean size is within the margin. Agreement between methods doesn't show that they're right.", "quantities": [{"quantity": "the level above the valence band, in eV", "methods_and_checks": ["DFT, in supercells of 120 to 224 sites, with the screened hybrid HSE06, r²SCAN with 1/ε∞ of exact exchange (DD-r²SCAN), the middle-range hybrid HISS and plain r²SCAN. Each has its own band edges and its own curves, along the line between the two charges' minima. A small v is a vacancy. HSE06's levels passed their lab check, missing 55 measured ones, mostly in Si, Ge and GaN, by 0.13 eV on average (10% of the gap), while HISS's and r²SCAN's failed it. HSE06's differences within a host missed by 0.14 eV, nearly their own mean size, its only three in oxides were about 0.4 eV too shallow, and no gate oxide or silicon nitride was checked."], "members": [{"member": "Sc_Ga–v_N", "note": "It's outside the gap in r²SCAN.", "HSE06": 0.38, "DD-r²SCAN": 0.66, "HISS": 0.82, "r²SCAN": -0.12}, {"member": "Sc_Ga–N_i", "note": "Its own record has further notes. It's outside the gap in r²SCAN.", "HSE06": 0.52, "DD-r²SCAN": 0.61, "HISS": 0.75, "r²SCAN": -0.03}, {"member": "F_N–Sc_Ga", "note": "+1 is never the stable charge. Its own record has further notes.", "HSE06": 2.74, "DD-r²SCAN": 2.91, "HISS": 3.17, "r²SCAN": 2.12}, {"member": "Mn_Ga–Sc_Ga", "DD-r²SCAN": 0.59, "HISS": 0.43, "r²SCAN": 0.39}, {"member": "Sc_Ga–Ga_i", "note": "+2 is never the stable charge if another defect of the same atoms counts at +3 and +1. Its own record has further notes. In Sc_Ga–Ga_i(+2), Sc has left its site. In Sc_Ga–Ga_i(+1), Sc has left its site.", "HSE06": 2.39, "DD-r²SCAN": 2.67, "HISS": 2.88, "r²SCAN": 1.78}, {"member": "As_N–Sc_Ga", "note": "Its own record has further notes. It's outside the gap in r²SCAN.", "HSE06": 0.05, "DD-r²SCAN": 0.22, "HISS": 0.24, "r²SCAN": -0.3}]}, {"quantity": "the mean of the two charges' relaxation energies, in eV", "methods_and_checks": ["DFT, in supercells of 120 to 224 sites, with the screened hybrid HSE06, r²SCAN with 1/ε∞ of exact exchange (DD-r²SCAN), the middle-range hybrid HISS and plain r²SCAN. Each has its own band edges and its own curves, along the line between the two charges' minima. A small v is a vacancy. These missed their lab check: 20 in HSE06, mostly in GaN, were too large by 0.17 eV on average (53% of their mean), as an offset and not a factor, though changes within a host were good to 28%."], "members": [{"member": "Sc_Ga–v_N", "note": "r²SCAN's rests on an extended curve.", "HSE06": 0.82, "DD-r²SCAN": 0.85, "HISS": 0.94, "r²SCAN": 0.7}, {"member": "Sc_Ga–N_i", "note": "Its own record has further notes. DD-r²SCAN's and r²SCAN's rest on an extended curve.", "HSE06": 1.33, "DD-r²SCAN": 1.36, "r²SCAN": 1.09}, {"member": "F_N–Sc_Ga", "note": "+1 is never the stable charge. Its own record has further notes. HSE06's, DD-r²SCAN's, HISS's and r²SCAN's rest on an extended curve."}, {"member": "Mn_Ga–Sc_Ga", "HSE06": 0.7, "DD-r²SCAN": 0.69, "HISS": 0.74, "r²SCAN": 0.6}, {"member": "Sc_Ga–Ga_i", "note": "+2 is never the stable charge if another defect of the same atoms counts at +3 and +1. Its own record has further notes. In Sc_Ga–Ga_i(+2), Sc has left its site. In Sc_Ga–Ga_i(+1), Sc has left its site. HSE06's, DD-r²SCAN's and r²SCAN's rest on an extended curve.", "DD-r²SCAN": 1.45, "HISS": 1.67, "r²SCAN": 1.17}, {"member": "As_N–Sc_Ga", "note": "Its own record has further notes. r²SCAN's rests on an extended curve.", "HSE06": 0.45, "HISS": 0.55, "r²SCAN": 0.29}]}, {"quantity": "the classical barrier to capturing an electron, in eV, where the level is in the gap and the curves give one under 2.5", "methods_and_checks": ["DFT, in supercells of 120 to 224 sites, with the screened hybrid HSE06, r²SCAN with 1/ε∞ of exact exchange (DD-r²SCAN), the middle-range hybrid HISS and plain r²SCAN. Each has its own band edges and its own curves, along the line between the two charges' minima. A small v is a vacancy. These missed their lab check: half of 16 in HSE06 were 0.12 to 2.3 eV where the measured activation energy is under 0.09, so a high one doesn't show that the real capture is slow."], "members": [{"member": "Sc_Ga–v_N"}, {"member": "Sc_Ga–N_i", "note": "Its own record has further notes. HSE06's is not found, as the level stops moving."}, {"member": "F_N–Sc_Ga", "note": "+1 is never the stable charge. Its own record has further notes. HSE06's, DD-r²SCAN's, HISS's and r²SCAN's rest on an extended curve."}, {"member": "Mn_Ga–Sc_Ga", "note": "HSE06's, DD-r²SCAN's and r²SCAN's rest on an extended curve.", "r²SCAN": 0.71}, {"member": "Sc_Ga–Ga_i", "note": "+2 is never the stable charge if another defect of the same atoms counts at +3 and +1. Its own record has further notes. In Sc_Ga–Ga_i(+2), Sc has left its site. In Sc_Ga–Ga_i(+1), Sc has left its site. DD-r²SCAN's rests on an extended curve.", "HSE06": 0.09, "DD-r²SCAN": 0.05, "HISS": 0.07}, {"member": "As_N–Sc_Ga", "note": "Its own record has further notes. HSE06's is over 2.5."}]}, {"quantity": "the classical barrier to capturing a hole, in eV, where the level is in the gap and the curves give one under 2.5", "methods_and_checks": ["DFT, in supercells of 120 to 224 sites, with the screened hybrid HSE06, r²SCAN with 1/ε∞ of exact exchange (DD-r²SCAN), the middle-range hybrid HISS and plain r²SCAN. Each has its own band edges and its own curves, along the line between the two charges' minima. A small v is a vacancy. These missed their lab check: half of 16 in HSE06 were 0.12 to 2.3 eV where the measured activation energy is under 0.09, so a high one doesn't show that the real capture is slow."], "members": [{"member": "Sc_Ga–v_N", "HSE06": 0.06, "DD-r²SCAN": 0.01, "HISS": 0.0}, {"member": "Sc_Ga–N_i", "note": "Its own record has further notes. HSE06's, DD-r²SCAN's and HISS's rest on an extended curve.", "DD-r²SCAN": 0.09}, {"member": "F_N–Sc_Ga", "note": "+1 is never the stable charge. Its own record has further notes."}, {"member": "Mn_Ga–Sc_Ga", "HSE06": 0.02, "DD-r²SCAN": 0.0, "HISS": 0.02, "r²SCAN": 0.01}, {"member": "Sc_Ga–Ga_i", "note": "+2 is never the stable charge if another defect of the same atoms counts at +3 and +1. Its own record has further notes. In Sc_Ga–Ga_i(+2), Sc has left its site. In Sc_Ga–Ga_i(+1), Sc has left its site."}, {"member": "As_N–Sc_Ga", "note": "Its own record has further notes.", "HSE06": 0.09, "DD-r²SCAN": 0.03, "HISS": 0.04}]}]}